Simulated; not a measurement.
{"subject": "A step of wet etching: the Si–O bond of Si(CH₃)₂(OH)–OSi(OH)₃, attacked in water by HF with HCl, with 3 further water molecules", "context": "The cluster is a free molecule that stands for one site of a low-k organosilicate, with no lattice to hold it. The etchant is met in HF–HCl cleans. Clusters and etchants are crossed systematically, so this needn't be a workable etch, and one step's rate isn't a film's etch rate.", "cluster_smiles": "C[Si:1](C)(O)[O:2][Si](O)(O)O", "etchant_smiles": "[FH:3].Cl", "numbered_atoms": "1 is the centre, 2 leaves it, and 3 or an atom like it attacks. Protons on N, O, S and halogens are free to move, so the names are of the starting forms.", "total_charge": 0, "method": {"search": "A learned potential (OrbMol-v2), with a correction for the solvent that we fitted to DFT, searched at random for the complexes, intermediates and saddles, with protons passing directly or by way of the other molecules. It kept only paths on which the named etchant breaks the named bond, though a water may bind the centre too, and which leave the cluster's other bonds whole. So an attack by another of the molecules, on another bond or on a capping group may be faster. Most of that search ran on a quicker network that we taught to copy the potential, which then refined the lowest. All structures are closed shells, so no path by way of radicals, or of the solid's own electrons and holes, was searched.", "structures_and_vibrations": "B3LYP-D4 in PySCF, in a C-PCM continuum of water with SMD's radii (but at least 2 Å for metals), then converged the lowest candidates, followed each saddle downhill to both its ends by relaxations in short steps, and gave the vibrations, by differences of its forces. Its basis is def2-SVP on H to F, and def2-TZVP on heavier atoms without the main groups' f functions, with diffuse functions on N, chalcogens and halogens. Every structure, vibration and energy here is from DFT or beyond. ", "energies": "Final energies are single points by PySCF, in the def2-TZVPD basis with density fitting, in SMD's continuum of water at 25 °C, with SMD18's radii for Br and I and at least 2 Å for each metal. Elements past Kr have def2's scalar-relativistic core potentials, and there is no other relativity, no spin–orbit coupling and no counterpoise correction. The second continuum is C-PCM, with 1.2 times the van der Waals radii (1.32 Å for H, and at least 2.4 Å for metals) and no surface tensions. The values in a vacuum are on the same structures. There most ions with two or more negative charges don't bind their last electrons, which only the basis holds in. CCSD(T) is a composite estimate of its basis limit in a vacuum, with ωB97M-V's solvation energy added: Hartree–Fock in quadruple zeta, MP2's correlation extrapolated from triple and quadruple zeta (both by PySCF), and Psi4's DLPNO-CCSD(T) less its local MP2 in triple zeta, with its normal cut-offs, but for a tight one on pairs and looser ones on triples. The bases are jun-cc-pV(n+d)Z for H, B to F and Al to Cl, cc-pwCVnZ for the d block, and aug-cc-pwCVnZ less its highest diffuse shell for the heavier p block, with core potentials from Cu on. The d block's outer cores and the heavier p block's d shells are correlated, and other cores are frozen. On 14 small reactions of ours, the local approximation was 0.014 eV (0.6% of their mean size) from canonical CCSD(T) on average, and at most 0.04 eV (3%), and bound every complex a little too weakly.", "charges_and_bond_orders": "Charges, Wiberg's bond orders (both in intrinsic atomic orbitals) and frontier levels are ωB97M-V's in SMD. Atoms are numbered by their lines in that point's own structure, and angles are in degrees.", "free_energies": "A free energy adds to each method's energy the zero-point and thermal terms of a rigid rotor and harmonic oscillator, with Grimme's free-rotor entropy for soft modes, at 1 mol/L. Each state is the lowest arrangement that was found for it, with no symmetry number or entropy of conformers, so values are for one bond. Changes of conformer and of hydrogen bonds, the moves of protons away from an intermediate's centre or within the reactants' and products' complexes, and a metal's uptake of water are all taken to be fast.", "barriers_and_rates": "The barrier is the largest rise in free energy along the path, from the separate reactants, their complex, or any intermediate that is reached before that rise's top. B3LYP-D4, with estimated thermal terms, judges which minima off the path are so reached. But where such a minimum seemed deep enough to raise the barrier, and its way in lay within about 30 kJ/mol of that top, ωB97M-V at 25 °C settles it for all methods. Every method's barrier is along the path that is lowest by ωB97M-V, which needn't be its own lowest. Rates are Eyring's, with no tunnelling or recrossing. The continuum is that of pure water at 25 °C at every temperature, which is a rough stand-in for a hot or concentrated bath, and its own entropy is counted in the energy. Bringing molecules together costs a gas's entropy here, so a barrier from the separate reactants probably grows too fast with temperature, by roughly 15 kJ/mol in 100 K, and these rates give no reliable activation energy."}, "known_errors": "These calculations missed their check against measurements, in every method. On 31 measured rates of molecules in water, ωB97M-V's barriers are 13 kJ/mol (17%) off on average, which is over a hundredfold in rate. It orders 49 of 53 clearly different pairs of molecules' rates rightly, but its differences are about as far off as the measured ones are large. Against 19 etch rates of Si, Ge and their compounds, each taken as one site's barrier, it's 27 kJ/mol (30%) off, and orders only 16 of 21 clear pairs rightly, so it doesn't predict selectivities. Its 22 activation energies are 30 kJ/mol (51%) too low on average. No molecule tested an oxidation, fluoride's attack on Si, or any bond of Si or Ge but Si–O, and nothing tested HfO₂, ZrO₂, a low-k film or any III–V compound but AlN. For Si–O bonds, ωB97M-V's barriers are 13 kJ/mol (19%) too high on average for four methylsiloxanes with H₃O⁺ and OH⁻, but 30 (30%) too low against six etch rates of silica. In our own tests, three new searches in place of the one, with an earlier and less thorough way of following them up, moved 102 barriers by 4 kJ/mol (6%) on average, 13 of them by over 10, and by at most 26. Converging and vibrating the structures again in a triple-zeta basis on every atom moved 21 smaller cases' barriers by 1.2 kJ/mol (1.4%) on average, and by at most 4. The forces leave out the grid's response. Adding it, on a finer grid, moved 34 structures' free energies by 0.3 kJ/mol on average (0.4% of a typical barrier), and by at most 3.", "separate_reactants": {"about": "The zero of every level is the cluster alone at 1 mol/L, and the etchant together with its waters at 1 mol/L, each in the continuum. That leaves out the coming together of Cl⁻, H₃O⁺ and HF from a dilute bath, whose free energy is +45 kJ/mol by ωB97M-V at 1 mol/L, from three waters round each.", "cluster": {"centre": "Si2", "centre's_charge": 1.74, "centre's_neighbours": [{"atoms": "Si2–O5", "group": "O(Si), which leaves", "length_ang": 1.662, "bond_order": 0.69, "charge": -1.02, "hydrogen_bonds_accepted": 0}, {"atoms": "Si2–C1", "group": "CH₃", "length_ang": 1.854, "bond_order": 0.81, "charge": -0.94, "angle_from_the_leaving_atom": 108}, {"atoms": "Si2–C3", "group": "CH₃", "length_ang": 1.847, "bond_order": 0.83, "charge": -0.92, "angle_from_the_leaving_atom": 108}, {"atoms": "Si2–O4", "group": "OH", "length_ang": 1.663, "bond_order": 0.75, "charge": -0.91, "hydrogen_bonds_accepted": 0, "angle_from_the_leaving_atom": 109}], "highest_filled_eV": -10.476, "lowest_empty_eV": 0.601}, "etchant_with_its_waters": {"molecules": "Cl⁻ + HF + H₃O⁺ + 2 H₂O", "highest_filled_eV": -9.801, "imaginary_modes_counted_as_real_per_cm": ["38i"]}}, "mechanism": "associative: the centre takes a new group, and the bond breaks afterwards", "lowest_path_found": [{"point": "the reactants' complex", "molecules": "Si₂C₂H₁₀O₅ + HF + Cl⁻ + H₃O⁺ + 2 H₂O", "free_energy_at_25_C_kJ_per_mol": {"ωB97M-V": 2.3, "PBE0-D3(BJ)": -4.2, "r²SCAN-D4": -3.2, "LC-ωPBE-D3(BJ)": 3.3, "ωB97M-V in C-PCM": 0.1}, "energy_without_thermal_terms_by_ωB97M-V_kJ_per_mol": -71.2, "centre": "Si2", "centre's_charge": 1.72, "centre's_neighbours": [{"atoms": "Si2–O5", "group": "O(Si), which leaves", "length_ang": 1.657, "bond_order": 0.69, "charge": -1.01, "hydrogen_bonds_accepted": 0}, {"atoms": "Si2–C1", "group": "CH₃", "length_ang": 1.849, "bond_order": 0.83, "charge": -0.93, "angle_from_the_leaving_atom": 109}, {"atoms": "Si2–C3", "group": "CH₃", "length_ang": 1.845, "bond_order": 0.84, "charge": -0.92, "angle_from_the_leaving_atom": 108}, {"atoms": "Si2–O4", "group": "OH", "length_ang": 1.678, "bond_order": 0.71, "charge": -0.86, "hydrogen_bonds_accepted": 1, "angle_from_the_leaving_atom": 107}]}, {"point": "saddle 1", "what": "Between the two ends of its descents, Si2–F10 forms, H21 moves from O13 to O4 and H25 moves from F10 to O14.", "unstable_mode_per_cm": "241i", "that_mode_mostly_changes": ["F10–H25", "Si2–F10", "O14–H25"], "free_energy_at_25_C_kJ_per_mol": {"ωB97M-V": 39.5, "PBE0-D3(BJ)": 44.3, "r²SCAN-D4": 41.3, "LC-ωPBE-D3(BJ)": 46.9, "ωB97M-V in C-PCM": 36.3}, "energy_without_thermal_terms_by_ωB97M-V_kJ_per_mol": -32.7, "centre": "Si2", "centre's_charge": 1.69, "centre's_neighbours": [{"atoms": "Si2–O5", "group": "O(Si), which leaves", "length_ang": 1.649, "bond_order": 0.72, "charge": -1.0, "hydrogen_bonds_accepted": 0}, {"atoms": "Si2–C1", "group": "CH₃", "length_ang": 1.854, "bond_order": 0.85, "charge": -0.9, "angle_from_the_leaving_atom": 115}, {"atoms": "Si2–C3", "group": "CH₃", "length_ang": 1.856, "bond_order": 0.85, "charge": -0.9, "angle_from_the_leaving_atom": 117}, {"atoms": "Si2–O4", "group": "OH₂", "length_ang": 1.857, "bond_order": 0.46, "charge": -0.71, "hydrogen_bonds_accepted": 0, "angle_from_the_leaving_atom": 95}, {"atoms": "Si2–F10", "group": "F", "length_ang": 2.141, "bond_order": 0.22, "charge": -0.57, "hydrogen_bonds_accepted": 1, "angle_from_the_leaving_atom": 86}], "other_changing_bonds": [{"atoms": "O4–H21", "length_ang": 1.026, "bond_order": 0.65}, {"atoms": "F10–H25", "length_ang": 1.165, "bond_order": 0.38}, {"atoms": "O13–H21", "length_ang": 1.55, "bond_order": 0.18}, {"atoms": "O14–H25", "length_ang": 1.183, "bond_order": 0.44}]}, {"point": "intermediate 1", "what": "an adduct", "molecules": "Si₂C₂H₁₁O₅F + Cl⁻ + H₃O⁺ + 2 H₂O", "free_energy_at_25_C_kJ_per_mol": {"ωB97M-V": 35.1, "PBE0-D3(BJ)": 43.9, "r²SCAN-D4": 41.2, "LC-ωPBE-D3(BJ)": 46.1, "ωB97M-V in C-PCM": 36.6}, "energy_without_thermal_terms_by_ωB97M-V_kJ_per_mol": -45.0, "centre": "Si2", "centre's_charge": 1.71, "centre's_neighbours": [{"atoms": "Si2–O5", "group": "O(Si), which leaves", "length_ang": 1.661, "bond_order": 0.7, "charge": -1.0, "hydrogen_bonds_accepted": 0}, {"atoms": "Si2–C1", "group": "CH₃", "length_ang": 1.861, "bond_order": 0.84, "charge": -0.9, "angle_from_the_leaving_atom": 116}, {"atoms": "Si2–C3", "group": "CH₃", "length_ang": 1.863, "bond_order": 0.83, "charge": -0.91, "angle_from_the_leaving_atom": 118}, {"atoms": "Si2–O4", "group": "OH₂", "length_ang": 2.082, "bond_order": 0.3, "charge": -0.72, "hydrogen_bonds_accepted": 0, "angle_from_the_leaving_atom": 88}, {"atoms": "Si2–F10", "group": "F", "length_ang": 1.792, "bond_order": 0.42, "charge": -0.59, "hydrogen_bonds_accepted": 1, "angle_from_the_leaving_atom": 92}]}, {"point": "saddle 2", "what": "Between the two ends of its descents, Si2–O5 breaks, H29 moves from O12 to O5 and H30 moves from O4 to O13.", "unstable_mode_per_cm": "640i", "that_mode_mostly_changes": ["O12–H29", "O5–H29"], "free_energy_at_25_C_kJ_per_mol": {"ωB97M-V": 53.5, "PBE0-D3(BJ)": 57.4, "r²SCAN-D4": 50.9, "LC-ωPBE-D3(BJ)": 58.2, "ωB97M-V in C-PCM": 55.0}, "energy_without_thermal_terms_by_ωB97M-V_kJ_per_mol": -12.4, "centre": "Si2", "centre's_charge": 1.72, "centre's_neighbours": [{"atoms": "Si2–O5", "group": "OH(Si), which leaves", "length_ang": 1.99, "bond_order": 0.35, "charge": -0.93, "hydrogen_bonds_accepted": 0}, {"atoms": "Si2–C1", "group": "CH₃", "length_ang": 1.86, "bond_order": 0.83, "charge": -0.91, "angle_from_the_leaving_atom": 92}, {"atoms": "Si2–C3", "group": "CH₃", "length_ang": 1.861, "bond_order": 0.83, "charge": -0.91, "angle_from_the_leaving_atom": 89}, {"atoms": "Si2–O4", "group": "OH₂", "length_ang": 1.774, "bond_order": 0.56, "charge": -0.7, "hydrogen_bonds_accepted": 0, "angle_from_the_leaving_atom": 81}, {"atoms": "Si2–F10", "group": "F", "length_ang": 1.716, "bond_order": 0.5, "charge": -0.65, "hydrogen_bonds_accepted": 0, "angle_from_the_leaving_atom": 166}], "other_changing_bonds": [{"atoms": "O4–H30", "length_ang": 1.109, "bond_order": 0.51}, {"atoms": "O5–H29", "length_ang": 1.198, "bond_order": 0.42}, {"atoms": "O12–H29", "length_ang": 1.227, "bond_order": 0.41}, {"atoms": "O13–H30", "length_ang": 1.335, "bond_order": 0.31}]}, {"point": "the products' complex", "molecules": "SiC₂H₇OF + SiH₄O₄ + Cl⁻ + H₃O⁺ + 2 H₂O", "free_energy_at_25_C_kJ_per_mol": {"ωB97M-V": -9.6, "PBE0-D3(BJ)": -11.1, "r²SCAN-D4": -11.3, "LC-ωPBE-D3(BJ)": -1.7, "ωB97M-V in C-PCM": -10.4}, "energy_without_thermal_terms_by_ωB97M-V_kJ_per_mol": -81.3, "centre": "Si2", "centre's_charge": 1.78, "centre's_neighbours": [{"atoms": "Si2–O5", "group": "OH(Si), which leaves", "length_ang": 3.855, "bond_order": 0, "charge": -0.89, "hydrogen_bonds_accepted": 1}, {"atoms": "Si2–C1", "group": "CH₃", "length_ang": 1.84, "bond_order": 0.84, "charge": -0.93}, {"atoms": "Si2–C3", "group": "CH₃", "length_ang": 1.842, "bond_order": 0.84, "charge": -0.94}, {"atoms": "Si2–O4", "group": "OH", "length_ang": 1.653, "bond_order": 0.75, "charge": -0.86, "hydrogen_bonds_accepted": 1}, {"atoms": "Si2–F10", "group": "F", "length_ang": 1.652, "bond_order": 0.58, "charge": -0.57, "hydrogen_bonds_accepted": 1}], "imaginary_modes_counted_as_real_per_cm": ["6i"]}], "barrier": {"at_25_C_kJ_per_mol": {"ωB97M-V": 53.5, "PBE0-D3(BJ)": 61.6, "r²SCAN-D4": 54.1, "LC-ωPBE-D3(BJ)": 58.2, "ωB97M-V in C-PCM": 55.0}, "range_over_the_methods_kJ_per_mol": 8.1, "that_range_as_percent_of_ωB97M-V's_barrier": 15, "by_ωB97M-V_it_runs": "from the separate reactants to saddle 2", "its_parts_by_ωB97M-V_kJ_per_mol": {"energy_in_a_vacuum": -41.5, "the_continuum": 29.1, "zero_point_energy": 8.3, "thermal_enthalpy": -0.7, "minus_T_times_entropy": 58.3}, "the_same_rise_by_the_structures'_B3LYP-D4_kJ_per_mol": 61.4}, "rates": [{"celsius": 25, "barrier_by_ωB97M-V_kJ_per_mol": 53.5, "log10_of_the_rate_per_second_with_1_mol_per_L_of_etchant_with_its_parts_together": {"ωB97M-V": 3.4, "PBE0-D3(BJ)": 2.0, "r²SCAN-D4": 3.3, "LC-ωPBE-D3(BJ)": 2.6, "ωB97M-V in C-PCM": 3.1}}, {"celsius": 80, "barrier_by_ωB97M-V_kJ_per_mol": 64.3, "log10_of_the_rate_per_second_with_1_mol_per_L_of_etchant_with_its_parts_together": {"ωB97M-V": 3.4, "PBE0-D3(BJ)": 2.8, "r²SCAN-D4": 3.7, "LC-ωPBE-D3(BJ)": 2.7, "ωB97M-V in C-PCM": 3.1}}], "another_path": {"mechanism": "associative: the centre takes a new group, and the bond breaks afterwards", "points": ["the reactants' complex", "saddle 1", "intermediate 1", {"point": "saddle 3", "what": "Between the two ends of its descents, H30 moves from O4 to O13.", "unstable_mode_per_cm": "439i", "that_mode_mostly_changes": ["O4–H30", "O13–H30"], "free_energy_at_25_C_kJ_per_mol": {"ωB97M-V": 61.9, "PBE0-D3(BJ)": 64.8, "r²SCAN-D4": 58.4, "LC-ωPBE-D3(BJ)": 66.9, "ωB97M-V in C-PCM": 67.7}, "energy_without_thermal_terms_by_ωB97M-V_kJ_per_mol": -14.5, "note": "By ωB97M-V, with the thermal terms, it lies under a neighbouring minimum, and so is no barrier from that side.", "centre": "Si2", "centre's_charge": 1.71, "centre's_neighbours": [{"atoms": "Si2–O5", "group": "O(Si), which leaves", "length_ang": 1.877, "bond_order": 0.43, "charge": -1.0, "hydrogen_bonds_accepted": 1}, {"atoms": "Si2–C1", "group": "CH₃", "length_ang": 1.871, "bond_order": 0.81, "charge": -0.91, "angle_from_the_leaving_atom": 94}, {"atoms": "Si2–C3", "group": "CH₃", "length_ang": 1.871, "bond_order": 0.81, "charge": -0.9, "angle_from_the_leaving_atom": 91}, {"atoms": "Si2–O4", "group": "OH", "length_ang": 1.775, "bond_order": 0.57, "charge": -0.74, "hydrogen_bonds_accepted": 2, "angle_from_the_leaving_atom": 84}, {"atoms": "Si2–F10", "group": "F", "length_ang": 1.755, "bond_order": 0.47, "charge": -0.67, "hydrogen_bonds_accepted": 0, "angle_from_the_leaving_atom": 168}], "other_changing_bonds": [{"atoms": "O4–H30", "length_ang": 1.21, "bond_order": 0.41}, {"atoms": "O13–H30", "length_ang": 1.205, "bond_order": 0.42}]}, {"point": "intermediate 2", "what": "an adduct", "molecules": "Si₂C₂H₁₀O₅F⁻ + Cl⁻ + 2 H₃O⁺ + H₂O", "free_energy_at_25_C_kJ_per_mol": {"ωB97M-V": 67.4, "PBE0-D3(BJ)": 71.0, "r²SCAN-D4": 64.2, "LC-ωPBE-D3(BJ)": 73.5, "ωB97M-V in C-PCM": 68.3}, "energy_without_thermal_terms_by_ωB97M-V_kJ_per_mol": -13.3, "centre": "Si2", "centre's_charge": 1.72, "centre's_neighbours": [{"atoms": "Si2–O5", "group": "O(Si), which leaves", "length_ang": 1.914, "bond_order": 0.4, "charge": -0.99, "hydrogen_bonds_accepted": 1}, {"atoms": "Si2–C1", "group": "CH₃", "length_ang": 1.873, "bond_order": 0.81, "charge": -0.91, "angle_from_the_leaving_atom": 90}, {"atoms": "Si2–C3", "group": "CH₃", "length_ang": 1.873, "bond_order": 0.8, "charge": -0.91, "angle_from_the_leaving_atom": 92}, {"atoms": "Si2–O4", "group": "OH", "length_ang": 1.738, "bond_order": 0.62, "charge": -0.8, "hydrogen_bonds_accepted": 1, "angle_from_the_leaving_atom": 83}, {"atoms": "Si2–F10", "group": "F", "length_ang": 1.754, "bond_order": 0.47, "charge": -0.67, "hydrogen_bonds_accepted": 0, "angle_from_the_leaving_atom": 170}]}, {"point": "saddle 4", "what": "Between the two ends of its descents, Si2–O5 breaks and H25 moves from O14 to O5.", "unstable_mode_per_cm": "374i", "that_mode_mostly_changes": ["O5–H25", "O14–H25"], "free_energy_at_25_C_kJ_per_mol": {"ωB97M-V": 66.5, "PBE0-D3(BJ)": 69.6, "r²SCAN-D4": 64.1, "LC-ωPBE-D3(BJ)": 72.6, "ωB97M-V in C-PCM": 66.1}, "energy_without_thermal_terms_by_ωB97M-V_kJ_per_mol": -8.9, "note": "By ωB97M-V, with the thermal terms, it lies under a neighbouring minimum, and so is no barrier from that side.", "centre": "Si2", "centre's_charge": 1.72, "centre's_neighbours": [{"atoms": "Si2–O5", "group": "O(Si), which leaves", "length_ang": 2.037, "bond_order": 0.32, "charge": -0.97, "hydrogen_bonds_accepted": 1}, {"atoms": "Si2–C1", "group": "CH₃", "length_ang": 1.869, "bond_order": 0.81, "charge": -0.91, "angle_from_the_leaving_atom": 86}, {"atoms": "Si2–C3", "group": "CH₃", "length_ang": 1.868, "bond_order": 0.81, "charge": -0.92, "angle_from_the_leaving_atom": 91}, {"atoms": "Si2–O4", "group": "OH", "length_ang": 1.717, "bond_order": 0.65, "charge": -0.82, "hydrogen_bonds_accepted": 1, "angle_from_the_leaving_atom": 82}, {"atoms": "Si2–F10", "group": "F", "length_ang": 1.73, "bond_order": 0.49, "charge": -0.66, "hydrogen_bonds_accepted": 0, "angle_from_the_leaving_atom": 170}], "other_changing_bonds": [{"atoms": "O5–H25", "length_ang": 1.29, "bond_order": 0.34}, {"atoms": "O14–H25", "length_ang": 1.144, "bond_order": 0.49}]}, "the products' complex"], "barrier_at_25_C_kJ_per_mol": {"ωB97M-V": 67.4, "PBE0-D3(BJ)": 75.2, "r²SCAN-D4": 67.4, "LC-ωPBE-D3(BJ)": 73.5, "ωB97M-V in C-PCM": 68.3}}, "net_reaction": {"about": "That bond's reaction with the neutral reagent, between separate molecules in the continuum with no explicit water, each at 1 mol/L but for water, which is pure. Against eight measured equilibria, ωB97M-V's net reactions are 28 kJ/mol (109%) too favourable for the four in which HF replaces a borate's OH, and 6 (47%) off on average for the rest. Against the NBS tables (Wagman et al., J. Phys. Chem. Ref. Data 11, Suppl. 2, 1982), ωB97M-V in SMD hydrates a lone HF 14 kJ/mol (43%) too weakly, and a water 4 kJ/mol (16%) too strongly, which by itself makes the side with HF too high.", "smiles": "C[Si](C)(O)O[Si](O)(O)O + F >> C[Si](C)(O)F + O[Si](O)(O)O", "free_energy_at_25_C_kJ_per_mol": {"ωB97M-V": -39.1, "PBE0-D3(BJ)": -37.1, "r²SCAN-D4": -41.9, "LC-ωPBE-D3(BJ)": -35.7, "CCSD(T)": -37.4, "ωB97M-V in C-PCM": -36.4}, "energy_without_thermal_terms_by_ωB97M-V_kJ_per_mol": -28.6}, "other_saddles_or_held_points": {"about": "These are the structures' own B3LYP-D4 energies, with no thermal terms, above the reactants' complex. None is on the paths above.", "list": [{"between": ["the reactants' complex", "a side reaction's product"], "is_a_saddle": true, "energy_kJ_per_mol": 52.8, "changing_bonds_ang": ["Si–O 1.86", "Si–F 2.14", "O–H 1.03", "F–H 1.17", "O–H 1.55", "O–H 1.18"]}, {"between": ["the products' complex", "an adduct"], "is_a_saddle": true, "energy_kJ_per_mol": 83.8, "changing_bonds_ang": ["Si–O 2.33"]}, {"between": ["intermediate 1", "an adduct"], "is_a_saddle": true, "energy_kJ_per_mol": 86.0, "changing_bonds_ang": ["O–H 1.15", "O–H 1.28"]}, {"between": ["the reactants' complex", "intermediate 2"], "is_a_saddle": true, "energy_kJ_per_mol": 100.9, "changing_bonds_ang": ["Si–F 2.30", "F–H 1.66", "O–H 1.02"]}, {"between": ["the reactants' complex", "the products' complex"], "is_a_saddle": true, "energy_kJ_per_mol": 101.9, "changing_bonds_ang": ["Si–O 1.89", "Si–F 2.13", "O–H 1.05", "F–H 1.16", "O–H 1.19", "O–H 1.46"]}, {"between": ["the reactants' complex", "an adduct"], "is_a_saddle": true, "energy_kJ_per_mol": 125.0, "changing_bonds_ang": ["Si–F 2.22", "O–H 1.03", "F–H 1.21", "O–H 1.14"]}, {"between": ["an adduct", "an adduct"], "is_a_saddle": true, "energy_kJ_per_mol": 134.8, "changing_bonds_ang": ["O–H 1.48", "O–H 1.32", "O–H 1.36", "O–H 1.04", "O–H 1.10", "O–H 1.50", "O–H 1.12", "O–H 1.05"]}]}, "starts_in_the_search": 31172, "series": ["Si–OSi(OH)₃, with OH or CH₃ on the centre, in which what changes is the number of CH₃ groups on the centre", "Si(CH₃)₂(OH)–OSi(OH)₃ with each etchant"], "structures_ang": {"the separate cluster": ["C -1.664 -0.910 -0.909", "Si -0.619 0.606 -0.690", "C -1.565 2.160 -0.373", "O 0.305 0.890 -2.043", "O 0.395 0.354 0.603", "Si 1.507 -0.629 1.241", "O 2.717 0.199 1.962", "O 0.925 -1.511 2.490", "O 2.026 -1.560 -0.007", "H -2.238 -1.118 0.008", "H -1.037 -1.790 -1.127", "H -2.376 -0.781 -1.740", "H -0.884 3.019 -0.255", "H -2.253 2.375 -1.207", "H -2.163 2.066 0.548", "H 0.799 0.147 -2.421", "H 3.251 0.804 1.426", "H 0.165 -2.091 2.334", "H 2.707 -2.229 0.160"], "the reactants' complex": ["C -3.056 -0.098 1.477", "Si -1.224 0.138 1.404", "C -0.435 0.734 2.962", "O -0.471 -1.311 1.022", "O -0.867 1.208 0.191", "Si -0.777 1.558 -1.380", "O -1.837 0.724 -2.286", "O -1.118 3.118 -1.705", "O 0.798 1.203 -1.786", "F 2.776 -2.670 -1.054", "Cl -1.601 -2.314 -1.683", "O 2.106 -1.359 1.041", "O 1.276 -1.521 -2.471", "O 2.594 1.019 0.322", "H -3.557 0.858 1.702", "H -3.441 -0.470 0.514", "H -3.326 -0.823 2.263", "H -0.839 1.719 3.245", "H -0.628 0.031 3.789", "H 0.655 0.831 2.836", "H -0.802 -1.759 0.201", "H -1.850 -0.259 -2.170", "H 0.358 -1.856 -2.282", "H 1.161 1.613 -2.588", "H 2.407 -1.943 0.279", "H -0.603 3.815 -1.271", "H 1.082 -1.390 1.052", "H 2.356 -0.385 0.770", "H 1.248 -0.570 -2.218", "H 2.094 -2.146 -1.720", "H 3.503 1.154 0.011", "H 2.019 1.151 -0.468"], "saddle 1": ["C 1.765 -2.208 -0.419", "Si 0.929 -0.904 0.599", "C 1.340 -0.492 2.361", "O 1.883 0.508 -0.139", "O -0.539 -0.413 0.031", "Si -1.772 0.631 0.113", "O -2.083 1.293 -1.340", "O -3.069 -0.291 0.537", "O -1.540 1.743 1.284", "F -0.131 -2.553 1.459", "Cl 1.076 3.307 0.724", "O -0.069 2.917 -2.171", "O 1.657 0.849 -2.679", "O -2.456 -2.767 1.213", "H 2.360 -2.866 0.233", "H 2.435 -1.776 -1.177", "H 1.015 -2.833 -0.926", "H 1.911 0.444 2.448", "H 1.935 -1.305 2.805", "H 0.416 -0.396 2.952", "H 1.833 0.590 -1.161", "H -1.417 1.926 -1.711", "H -3.959 0.088 0.593", "H -0.749 2.329 1.196", "H -1.282 -2.669 1.319", "H 1.691 1.426 0.214", "H 0.316 3.232 -1.318", "H -0.228 3.710 -2.706", "H 1.180 0.116 -3.101", "H 1.021 1.605 -2.666", "H -2.804 -1.866 0.946", "H -2.665 -3.377 0.486"], "intermediate 1": ["C 1.875 -2.207 -0.426", "Si 0.855 -1.102 0.671", "C 1.322 -0.530 2.381", "O 1.934 0.506 -0.093", "O -0.504 -0.448 -0.024", "Si -1.719 0.607 0.073", "O -2.050 1.276 -1.370", "O -3.028 -0.316 0.503", "O -1.498 1.706 1.257", "F -0.060 -2.498 1.321", "Cl 1.017 3.389 0.718", "O -0.076 2.949 -2.171", "O 1.589 0.820 -2.738", "O -2.548 -2.690 1.268", "H 2.521 -2.838 0.207", "H 2.514 -1.672 -1.141", "H 1.208 -2.884 -0.983", "H 1.813 0.452 2.411", "H 2.002 -1.271 2.833", "H 0.419 -0.493 3.012", "H 1.850 0.580 -1.085", "H -1.397 1.927 -1.735", "H -3.900 0.083 0.648", "H -0.726 2.320 1.165", "H -1.524 -2.676 1.294", "H 1.689 1.401 0.248", "H 0.302 3.259 -1.311", "H -0.247 3.746 -2.695", "H 1.047 0.100 -3.097", "H 0.982 1.595 -2.688", "H -2.838 -1.750 0.952", "H -2.826 -3.340 0.596"], "saddle 2": ["C -2.711 -0.474 -0.475", "Si -1.267 0.619 -0.903", "C -0.400 0.532 -2.547", "O -0.544 1.602 0.384", "O 0.033 -0.704 -0.183", "Si -0.042 -2.074 0.712", "O -0.772 -3.332 -0.023", "O -0.825 -1.623 2.092", "O 1.460 -2.632 1.000", "F -2.178 2.023 -1.282", "Cl 3.207 -0.396 2.299", "O 2.286 0.096 -0.586", "O 0.342 0.838 2.528", "O 2.159 2.723 -0.936", "H -3.657 -0.001 -0.772", "H -2.629 -1.434 -1.009", "H -2.758 -0.688 0.603", "H -1.076 0.869 -3.347", "H 0.474 1.202 -2.548", "H -0.048 -0.484 -2.776", "H -0.946 2.480 0.505", "H -1.729 -3.323 -0.168", "H -1.025 -2.294 2.763", "H 2.086 -2.030 1.469", "H 2.257 1.084 -0.764", "H 1.293 0.562 2.492", "H -0.155 0.001 2.674", "H 2.739 0.000 0.294", "H 1.143 -0.313 -0.409", "H -0.097 1.250 1.336", "H 2.089 2.982 -1.869", "H 1.292 2.941 -0.556"], "the products' complex": ["C -1.628 1.360 -2.634", "Si -0.906 1.864 -1.018", "C -1.211 3.586 -0.440", "O -1.371 0.744 0.104", "O 1.945 -0.684 -0.536", "Si 2.574 -0.789 0.986", "O 4.208 -0.822 0.938", "O 2.047 -2.183 1.642", "O 2.229 0.544 1.852", "F 0.733 1.713 -1.160", "Cl -0.613 0.837 3.045", "O 0.262 -2.509 -1.617", "O -1.617 -1.827 -0.068", "O -0.624 -2.184 2.299", "H -1.357 0.319 -2.871", "H -2.727 1.434 -2.603", "H -1.261 2.010 -3.445", "H -0.717 3.765 0.530", "H -2.292 3.760 -0.316", "H -0.823 4.315 -1.169", "H -1.150 0.860 1.069", "H 4.648 -1.420 0.316", "H 1.092 -2.275 1.870", "H 1.656 0.193 -0.851", "H -0.885 -2.142 -0.740", "H 1.328 0.655 2.245", "H 0.087 -2.288 -2.545", "H 0.951 -1.866 -1.311", "H -1.289 -2.077 0.862", "H -0.706 -1.278 2.693", "H -1.000 -2.802 2.946", "H -1.583 -0.812 -0.075"], "saddle 3": ["C -2.813 -0.138 -0.004", "Si -1.299 0.909 -0.343", "C -0.880 2.415 0.685", "O -0.195 0.455 -1.657", "O -0.166 -0.166 0.697", "Si -0.207 -1.624 1.392", "O 1.215 -1.975 2.118", "O -0.515 -2.691 0.158", "O -1.275 -1.800 2.617", "F -2.091 1.867 -1.582", "Cl 3.517 -1.716 -0.048", "O 2.217 2.200 -1.412", "O 0.976 -1.649 -1.827", "O 2.189 0.860 0.748", "H -3.023 -0.147 1.078", "H -3.703 0.252 -0.516", "H -2.664 -1.181 -0.323", "H 0.065 2.856 0.327", "H -1.657 3.187 0.593", "H -0.745 2.162 1.746", "H -0.515 0.731 -2.532", "H 2.010 -2.012 1.540", "H -0.580 -3.636 0.364", "H -2.219 -1.677 2.446", "H 2.247 1.475 -0.084", "H 0.420 -2.248 -1.262", "H 1.862 -1.625 -1.375", "H 1.415 1.798 -1.798", "H 2.009 3.143 -1.316", "H 0.428 -0.580 -1.736", "H 1.219 0.497 0.777", "H 2.759 0.058 0.527"], "intermediate 2": ["C 2.052 -0.671 1.757", "Si 0.252 -0.185 1.941", "C -0.236 1.564 2.399", "O -0.985 -1.348 1.569", "O 0.148 0.191 0.066", "Si -0.426 1.329 -0.919", "O -0.214 0.891 -2.490", "O -2.043 1.450 -0.567", "O 0.314 2.783 -0.863", "F 0.171 -0.784 3.587", "Cl -1.614 -2.008 -2.743", "O -2.753 -1.055 -0.099", "O 2.275 -0.447 -2.990", "O 0.994 -1.800 -1.228", "H 2.562 -0.098 0.969", "H 2.592 -0.531 2.706", "H 2.126 -1.739 1.493", "H 0.511 2.276 2.011", "H -1.212 1.839 1.967", "H -0.296 1.703 3.488", "H -1.277 -1.848 2.347", "H -0.689 0.077 -2.769", "H -2.723 -0.068 -0.267", "H 0.350 3.270 -0.027", "H 0.668 -0.992 -0.637", "H 3.079 -0.001 -2.678", "H -2.590 2.094 -1.044", "H -2.455 -1.474 -0.963", "H 1.578 0.243 -2.996", "H 1.625 -1.370 -1.915", "H 0.177 -2.066 -1.749", "H -1.963 -1.226 0.645"], "saddle 4": ["C 2.102 -0.542 1.762", "Si 0.287 -0.194 2.042", "C -0.334 1.496 2.538", "O -0.901 -1.329 1.545", "O 0.207 0.308 0.070", "Si -0.230 1.574 -0.835", "O 0.429 1.535 -2.321", "O -1.889 1.461 -0.915", "O 0.183 3.054 -0.272", "F 0.248 -0.876 3.632", "Cl -1.970 -2.857 -2.226", "O -2.710 -0.889 -0.127", "O 1.886 -0.624 -3.239", "O 0.647 -1.738 -1.172", "H 2.582 0.293 1.230", "H 2.633 -0.716 2.709", "H 2.223 -1.440 1.135", "H 0.426 2.264 2.324", "H -1.255 1.769 1.999", "H -0.554 1.532 3.615", "H -1.192 -1.907 2.267", "H 0.937 0.763 -2.657", "H -2.514 0.034 -0.487", "H -0.258 3.396 0.519", "H 0.426 -0.783 -0.583", "H 1.684 -0.947 -4.132", "H -2.403 2.091 -1.442", "H -2.533 -1.547 -0.881", "H 2.852 -0.526 -3.208", "H 1.173 -1.458 -1.974", "H -0.213 -2.123 -1.518", "H -1.969 -1.076 0.598"]}, "run_times": ["search by a learned potential (OrbMol-v2) plus a model of solvation, 3 runs (32 atoms): 978 to 1,709 s each on 32 vCPUs (AMD EPYC, Intel Xeon).", "convergence of saddles, with the descents to their ends, by B3LYP-D4 in C-PCM water, in PySCF, 18 runs (32 atoms): 639 to 1,843 s each on 16 vCPUs (AMD EPYC, Intel Xeon).", "relaxation of the lowest candidates by B3LYP-D4 in C-PCM water, in PySCF, 10 runs (32 atoms): 66 to 3,527 s each on 16 vCPUs (AMD EPYC, Intel Xeon).", "vibrations by B3LYP-D4 in C-PCM water, in PySCF, 8 runs (32 atoms): 784 to 1,552 s each on 32 vCPUs (AMD EPYC, Intel Xeon).", "def2-TZVPD single points in PySCF, in four functionals in SMD water, and in ωB97M-V also in C-PCM and a vacuum, 12 runs (32 atoms): 769 to 1,282 s each on 8 vCPUs (AMD EPYC, Intel Xeon).", "search by a learned potential (OrbMol-v2) plus a model of solvation, 3 runs (12 to 19 atoms): 17 to 255 s each on 16 vCPUs (AMD EPYC, Intel Xeon).", "relaxation of the lowest candidates by B3LYP-D4 in C-PCM water, in PySCF (19 atoms): 268 s on 8 vCPUs (AMD EPYC).", "vibrations by B3LYP-D4 in C-PCM water, in PySCF (19 atoms): 309 s on 16 vCPUs (Intel Xeon).", "relaxation of the lowest candidates by B3LYP-D4 in C-PCM water, in PySCF, 4 runs (2 to 13 atoms): 12 to 258 s each on 4 vCPUs (AMD EPYC).", "vibrations by B3LYP-D4 in C-PCM water, in PySCF, 4 runs (2 to 13 atoms): 7 to 175 s each on 4 vCPUs (AMD EPYC).", "search by a learned potential (OrbMol-v2) plus a model of solvation, 2 runs (2 to 9 atoms): 11 to 208 s each on 4 vCPUs (AMD EPYC).", "def2-TZVPD single points in PySCF, in four functionals in SMD water, and in ωB97M-V also in C-PCM and a vacuum, 5 runs (2 to 19 atoms): 11 to 673 s each on 4 vCPUs (AMD EPYC, Intel Xeon)."]}